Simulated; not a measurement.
{"formula": "CaYNiO4", "space_group": "I4mm", "property": "electric field gradients and quadrupole couplings", "method": {"name": "r²SCAN+U (U = 2.4 eV on Ni)", "program": "dft", "known_error": "In our tests on 74 crystals, none a known magnet or with a U, 83 quadrupole couplings lay typically 10% from the measured ones, but small ones can be far off, and in four salts with nearly degenerate d orbitals Fe's Mössbauer splittings were mostly 1.6 to 3 times too large."}, "notes": ["The gradients are for atoms at rest. Vzz is the tensor's principal value of largest size. A coupling is the size of eQVzz/h, for the isotope's tabulated quadrupole moment Q (Stone, IAEA, INDC(NDS)-0833, 2021). A site's number counts its element's sites in the structure's order.", "The gradients are those of the magnetic state, whose order, uneven filling of the orbitals or slight distortion can give a site a gradient or an asymmetry that the structure's symmetry forbids. Where it makes a site's atoms differ, the largest is given. An NQR line leaves out the hyperfine field of that order, which would split it.", "The remaining notes are on the crystal's structure and ground state.", "r²SCAN+U can choose the wrong magnetic order, or give one to a crystal that really has none."], "caution": "Some of these results are doubtful; see the notes after them.", "structure": {"cell": {"a": 3.702, "c": 11.752}, "sites": [["Ca", "2a", 0, 0, 0], ["Y", "2a", 0, 0, 0.2805], ["Ni", "2a", 0, 0, 0.637], ["O", "2a", 0, 0, 0.4664], ["O", "2a", 0, 0, 0.8092], ["O", "4b", 0, 0.5, 0.1487]], "relaxed_in": "r²SCAN+U (U = 2.4 eV on Ni)", "starting_structure": "a guess, made by putting other elements into a known structure and scaling its cell"}, "values": {"sites": {"Ca": {"Vzz_1e21_V_per_m2": -2.65, "asymmetry": 0.0, "isotope": "43Ca", "quadrupole_coupling_size_MHz": 2.61, "highest_NQR_line_MHz": 0.56}, "Y": {"Vzz_1e21_V_per_m2": -9.96, "asymmetry": 0.0}, "Ni": {"Vzz_1e21_V_per_m2": null}, "O1": {"Vzz_1e21_V_per_m2": 4.7, "asymmetry": 0.0, "Vzz_axis": "along c (along its bonds to Ni and Y)", "isotope": "17O", "quadrupole_coupling_size_MHz": 2.91, "highest_NQR_line_MHz": 0.872}, "O2": {"Vzz_1e21_V_per_m2": 3.6, "asymmetry": 0.0, "Vzz_axis": "along c (along its bonds to Ca and Ni)", "isotope": "17O", "quadrupole_coupling_size_MHz": 2.23, "highest_NQR_line_MHz": 0.668}, "O3": {"Vzz_1e21_V_per_m2": 11.5, "asymmetry": 0.04, "Vzz_axis": "at right angles to c (towards a neighbouring Ni)", "isotope": "17O", "quadrupole_coupling_size_MHz": 7.1, "highest_NQR_line_MHz": 2.13}}}, "ground_state": {"method": "r²SCAN+U", "program": "dft", "energy_above_hull_meV_per_atom": 59, "magnetic_order": "ferromagnetic", "kind_of_order_is_decided_in_this_method": false}, "notes_on_the_results": {"notes": ["In 10²¹ V/m², Vzz comes out as +0.43 (asymmetry 0.00) at Ni. That isn't given as a value, since it changes much with the k-points.", "By Löwdin's projections, O1's p orbital along the axis of Vzz holds 1.59 electrons, and the two across it 1.73 each on average; O2's p orbital along the axis of Vzz holds 1.61 electrons, and the two across it 1.71 each on average; O3's p orbital along the axis of Vzz holds 1.51 electrons, and the two across it 1.77 each on average. These counts move charge from anions to cations, so they compare only between sites with like neighbours, and to about 0.03 electron. In our tests such counts followed large changes of a gradient, but not always those of about 10%.", "At Ca and Y, a coarser mesh of k-points may change the gradient by up to a quarter, or by 0.04 × 10²¹ V/m² where it is small.", "The remaining notes are on the crystal's structure and ground state.", "The magnetic order is undecided, since the lowest states are too close to rank with confidence.", "The Ni ions lie on a symmetry axis and, by a rough count from the net moment, may have their d level partly filled, and no run started from a Jahn–Teller distortion that alternates from ion to ion. So r²SCAN+U could have missed a gap that needs such a distortion, or an order of the orbitals or charges.", "The electrons with a U may settle in several states, and this is the lowest that a search found in this cell.", "The crystal comes out as a metal with its U, which suits insulators: a U favours moments, and an order of charges or orbitals that would open a gap can be missed."]}, "run_times": {"this_property": ["r²SCAN+U single point with electric field gradients, 2 runs (7 atoms, spin-polarised): 27 s (2,304 k-points) and 70 s (6,561 k-points) on 16 vCPUs (AMD EPYC).", "r²SCAN+U single point (7 atoms, 1,200 k-points, spin-polarised): 63 s on 4 vCPUs (AMD EPYC).", "Together these used 30 vCPU-minutes."]}}